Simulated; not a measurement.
{"material": "amorphous Al₆₂Hf₂₄Sc₁₄ oxide", "nominal_atomic_percent": {"Al": 23.66, "Hf": 9.16, "O": 61.83, "Sc": 5.34}, "how_its_cells_were_made": "The learned potential PET-MAD-S 1.6 cooled 6 melts of about 99 atoms (starting temperature 3700 to 4200 K) at 82 to 93 K/ps, with its pressure corrected to DFT's, to 45% of their starting temperature, and then to 300 K in a few ps. VASP, in r²SCAN+rVV10 without spin, then relaxed each glass's atoms and volume at 0 K. Springs kept the hot anions from pairing. So fast a quench leaves more disorder than a real glass has, and the composition may really crystallise or unmix.", "cell": "Number 6 of 6. One cell's values scatter about the glass's.", "atoms_in_the_cell": {"Al": 24, "Hf": 9, "O": 63, "Sc": 6}, "structure": {"method": "A learned potential's quench, last relaxed in r²SCAN+rVV10 by our DFT code.", "cubic_cell_side_angstrom": 10.557, "positions_angstrom": {"Al": [[4.6, 3.99, 7.28], [4.3, 7.94, 0.97], [9.12, 1.34, 7.85], [7.3, 9.81, 2.32], [5.33, 8.94, 3.87], [4.52, 9.5, 6.76], [2.49, 10.33, 4.63], [9.45, 5.13, 3.35], [0.07, 0.4, 2.93], [5.72, 6.63, 6.32], [9.77, 10.07, 5.75], [9.49, 8.32, 2.99], [4.16, 4.95, 2.27], [2.94, 5.4, 5.02], [6.11, 1.25, 8.13], [0.85, 3.12, 9.16], [10.44, 9.38, 8.82], [3.63, 1.69, 2.6], [1.26, 8.03, 6.42], [1.14, 3.26, 1.61], [8.92, 2.36, 4.79], [2.82, 8.39, 9.12], [8.8, 7.19, 5.62], [2.87, 2.54, 5.46]], "Hf": [[8.97, 1.18, 0.5], [8.94, 4.49, 0.47], [5.38, 5.68, 9.93], [3.53, 2.94, 10.32], [5.28, 0.24, 0.26], [1.7, 7.5, 3.42], [7.53, 3.93, 7.94], [10.47, 6.28, 8.43], [7.18, 8.45, 8.4]], "O": [[10.39, 4.3, 2.03], [10.36, 6.98, 6.37], [5.01, 1.73, 9.49], [5.5, 4.63, 3.36], [4.12, 4.34, 8.96], [8.97, 0.05, 2.32], [6.52, 7.35, 9.8], [7.68, 1.95, 8.76], [3.74, 7.03, 9.97], [7.22, 0.02, 0.71], [2.91, 5.8, 3.25], [0.98, 4.57, 8.11], [4.1, 1.98, 4.33], [1.92, 3.99, 5.25], [4.04, 9.56, 4.95], [3.86, 9.37, 10.44], [9.84, 2.96, 10.01], [2.85, 8.28, 1.99], [2.86, 3.28, 2.25], [7.36, 2.36, 4.07], [9.95, 5.97, 10.26], [1.62, 7.46, 8.1], [9.11, 5.04, 7.47], [5.65, 7.35, 4.56], [7.43, 7.36, 6.66], [9.23, 8.14, 8.72], [5.5, 0.37, 6.67], [10.42, 6.75, 3.15], [0.35, 1.56, 1.59], [2.25, 6.95, 5.36], [0.44, 9.2, 2.45], [1.71, 3.85, 0.06], [1.99, 1.04, 5.66], [7.97, 5.03, 2.19], [8.52, 0.0, 6.85], [4.89, 4.11, 0.82], [8.27, 6.05, 4.43], [6.0, 2.84, 7.02], [7.87, 8.11, 2.4], [9.21, 8.73, 4.73], [6.58, 10.18, 3.96], [9.82, 3.83, 4.52], [9.66, 0.31, 9.32], [6.05, 5.35, 7.69], [6.23, 10.15, 8.96], [7.96, 2.68, 1.14], [3.1, 9.64, 7.75], [0.45, 9.67, 7.1], [8.73, 2.66, 6.53], [5.09, 6.44, 1.53], [3.35, 1.07, 0.9], [2.1, 1.83, 9.33], [4.38, 5.26, 5.98], [0.26, 2.1, 7.64], [2.23, 0.46, 3.05], [1.32, 9.28, 9.88], [3.42, 2.63, 7.08], [7.25, 4.6, 9.84], [1.34, 9.05, 4.84], [10.02, 0.9, 4.58], [5.18, 8.01, 7.3], [5.38, 1.54, 2.1], [5.36, 9.1, 2.05]], "Sc": [[0.02, 3.86, 6.46], [2.04, 0.88, 7.66], [5.93, 1.29, 4.94], [6.53, 3.19, 2.38], [6.7, 6.35, 3.06], [2.11, 9.99, 1.05]]}}, "density": {"method": "The volume that VASP's r²SCAN+rVV10 gave after the learned potential's quench.", "known_error": "It was 4% from the measured density (root mean square) in 45 oxide glasses and dense films.", "g_per_cm3": 4.98}, "thermal_conductivity": {"method": "Calculated by the harmonic theory of Allen and Feldman, in r²SCAN+rVV10 without spin, by our plane-wave PAW DFT code. That relaxed the cell's atoms again at its volume, to 0.003 eV/Å, and found its force constants by perturbation theory, at 500 eV and Γ. They were interpolated to 4×4×4 wavevectors, with the long-ranged forces of the Born charges. A mode's diffusivity sums its couplings to the others by the heat flux, and we gave that sum's delta function a Gaussian's standard deviation of 1.4 meV, which is four spacings of the lower half of the modes. The modes have Bose–Einstein statistics, and the structure is frozen at every temperature. Anharmonicity, the long free paths of sound waves, any electrons' heat and a film's interfaces are left out.", "known_error": "It usually reads low, and it failed its check on films. For about 55 bulk oxide glasses at room temperature, it gave a median 0.8 of the measured value, and 0.65 to 1.1 for eight in ten. About a quarter of those were measured as diffusivities, which we multiplied by our own heat capacities. For 19 oxide and nitride films the median was 0.8 too, but that range was 0.5 to 1.6, and it predicted the changes between one laboratory's films no better than assuming none. In–Zn and In–Ga–Zn oxides read 0.45 to 0.75, and no oxide of Hf or Zr could be checked. Other temperatures are nearly unchecked, and the cold values can be much lower still, as Si₃N₄'s was at 100 K.", "at_300_k_w_per_m_k": 1.01, "along_x_y_and_z_at_300_k_w_per_m_k": [0.976, 1.07, 0.982], "by_temperature_w_per_m_k": {"100 K": 0.404, "150 K": 0.618, "200 K": 0.788, "250 K": 0.915, "300 K": 1.01, "400 K": 1.13, "500 K": 1.2, "600 K": 1.25}}, "dielectric_response": {"method": "Perturbation theory in r²SCAN+rVV10 by our DFT code, on a shifted 2×2×2 mesh, with the ions' part from the harmonic modes at Γ. One soft mode can dominate that part in a cell.", "known_error": "These weren't themselves checked against measurements. In 356 oxide cells both constants were a median 2% above those of a method in VASP, whose static constant erred by about 25% against measured oxides. That one was 1.6 to 1.8 times too high for five of nine films with much La or Zr, and only 0.4 to 0.6 of the four highest measured constants, those of Nb₂O₅, SrTa₂O₆, LaLuO₃ and a bismuth borate.", "electronic_dielectric_constant": 3.39, "static_dielectric_constant": 12.5, "mean_born_charges_e": {"Al": 2.84, "Hf": 4.61, "O": -2.08, "Sc": 3.62}}, "run_times": ["r²SCAN+rVV10 relaxation, perturbation theory with a field and Allen–Feldman sums in our DFT code (102 atoms): 543 s on 16 vCPUs (AMD EPYC)."]}